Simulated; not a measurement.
{"formula": "C5H9NO4", "space_group": "Ibam", "property": "relaxed structure and formation energy", "method": {"name": "r²SCAN+rVV10", "program": "dft", "known_error": "On molecular and organic crystals with hydrogen in our tests, none with a Hubbard U, it put 14 formation energies 0.1 eV per atom below their measured enthalpies, and made volumes 5% too small, on average. Its competing phases and elements may have used any of our builds. Put on one zero, their energies agreed within 0.13 meV per atom in nine of ten, but about one magnetic run in fifty ended in another state."}, "notes": ["The hull is built from a list of measured and predicted phases of these elements, in the same method. Most of those were relaxed by a learned potential and then loosely by DFT, which in a few left the potential's cell as it was.", "The formation energy leaves out zero-point energy, which matters with so much hydrogen, and in our tests those of compounds rich in N–H bonds lay 0.06 to 0.19 eV per atom below their measured enthalpies.", "The cohesive energy is relative to free atoms, and not to free molecules.", "An organic compound can lie far above the hull and still keep, since its bonds change only over high barriers.", "The groups are judged by their atoms' distances, and leave out bonds to metals.", "A label such as C1 counts that element's sites, in the structure's order.", "The formation energy is relative to graphite, H₂ molecules, O₂ molecules and N₂ molecules.", "Our list of phases has no other structure of this formula, so none was compared.", "In a crystal of molecules, the gap in r²SCAN+rVV10 was typically 35 to 45% narrower than by G₀W₀ in our tests."], "structure": {"cell": {"a": 10.66, "b": 18.572, "c": 6.723}, "sites": [["C", "8j", 0.1783, 0.1889, 0], ["C", "8j", 0.1898, 0.3222, 0], ["C", "8j", 0.2409, 0.6223, 0], ["C", "8j", 0.2425, 0.8915, 0], ["C", "8j", 0.2476, 0.2584, 0], ["H", "8j", 0.0881, 0.3262, 0], ["H", "8j", 0.1505, 0.7561, 0], ["H", "8j", 0.2559, 0.5175, 0], ["H", "16k", 0.057, 0.4683, 0.1628], ["H", "16k", 0.0549, 0.033, 0.3374], ["H", "16k", 0.1155, 0.1847, 0.1288], ["O", "8j", 0.1265, 0.6217, 0], ["O", "8j", 0.125, 0.8951, 0], ["O", "8j", 0.1871, 0.4478, 0], ["O", "8j", 0.1893, 0.0635, 0], ["N", "4a", 0, 0, 0.25], ["N", "4b", 0.5, 0, 0.25]], "relaxed_in": "r²SCAN+rVV10", "before_relaxation": {"source": "a measured one from the Crystallography Open Database", "space_group": "Ibam", "cell": {"a": 10.669, "b": 18.479, "c": 7.28}, "sites": [["C", "8j", 0.1835, 0.1901, 0], ["C", "8j", 0.1845, 0.3233, 0], ["C", "8j", 0.24, 0.6233, 0], ["C", "8j", 0.2446, 0.8931, 0], ["C", "8j", 0.2471, 0.2582, 0], ["H", "8j", 0.098, 0.326, 0], ["H", "8j", 0.152, 0.753, 0], ["H", "8j", 0.243, 0.523, 0], ["H", "16k", 0.048, 0.471, 0.188], ["H", "16k", 0.052, 0.029, 0.333], ["H", "16k", 0.126, 0.191, 0.094], ["O", "8j", 0.1275, 0.6212, 0], ["O", "8j", 0.1285, 0.8956, 0], ["O", "8j", 0.1856, 0.4494, 0], ["O", "8j", 0.1899, 0.0649, 0], ["N", "4a", 0, 0, 0.25], ["N", "4b", 0.5, 0, 0.25]]}}, "values": {"formation_energy_eV_per_atom": -0.593, "energy_above_hull_meV_per_atom": 127, "cohesive_energy_eV_per_atom": 4.58, "band_gap_eV": 4.22, "gap_is_direct": true, "least_direct_gap_eV": 4.22, "density_g_per_cm3": 1.47, "volume_Å3_per_atom": 8.76, "magnetic_order": "none", "covalent_groups_of_non_metals_per_formula_unit": {"C5H5O4": 1, "NH4": 1}, "dimensions_of_bonding": 0, "is_polar": false, "nearest_neighbours_Å": {"H–N": 1.03, "H–O": 1.03, "C–H": 1.09, "C–O": 1.22}, "neighbours": {"C1": "2 H at 1.10 Å (104° apart) and 2 C at 1.49 and 1.51 Å (C–C–C 115°)", "C2 and C5": "1 H at 1.09 Å and 2 C at 1.33 to 1.49 Å (C–C–C 123°)", "C3 and C4": "2 O at 1.22 to 1.32 Å (123 to 124° apart) and 1 C at 1.48 to 1.51 Å", "H1, H2 and H6": "1 C at 1.09 to 1.10 Å", "H3": "1 O at 1.03 Å, facing 1 O at 1.49 Å (O–H···O 175°)", "H4 and H5": "1 N at 1.03 Å, facing 1 O at 1.81 to 1.88 Å (N–H···O 157 to 168°)", "O1, O2 and O3": "1 C at 1.22 to 1.29 Å", "O4": "1 H at 1.03 Å and 1 C at 1.32 Å", "N1 and N2": "4 H at 1.03 Å"}, "lowest_mixture_of_other_formulas": [{"formula": "(NH4)2CO3·H2O", "space_group": "Pnma", "share_of_atoms": 0.447, "formation_energy_eV_per_atom": -0.855, "structure_is_from": "OQMD"}, {"formula": "H2O", "space_group": "R-3", "share_of_atoms": 0.316, "formation_energy_eV_per_atom": -1.067, "structure_is_from": "the Materials Project"}, {"formula": "C", "share_of_atoms": 0.237}], "energy_above_that_mixture_meV_per_atom": 127}, "measured": ["Measured at 295 K: a = 10.669 Å, b = 18.479 Å and c = 7.280 Å (Taka and Kashino, Acta Crystallographica C, 1999; COD 2009047). The relaxed volume is 7.3% smaller. In the measured cell, the relaxed fractional coordinates put every atom but H within 0.06 Å of its measured place, and every H within 0.30 Å. A measured place of H is often rough, above all where it was found with X-rays, which hardly see H and put it too near the atom that it is bonded to.", "Measured: volume 9.44 Å³/atom (295 K, diffraction)."], "notes_on_the_results": {"notes": ["DFT reaches this structure both by itself and after a learned potential has taken the relaxation's first steps. No distortion of lower symmetry was looked for, except any that an order of spins or orbitals brings, so the crystal may be unstable against one.", "Its volume ends 7% smaller and its cell's c ends 8% shorter than in the measured structure from which it began. The calculation leaves out thermal and zero-point expansion.", "The strongest bonds, judged by their lengths, form separate C₅H₅O₄ and NH₄ groups, and the shortest contact between those is H–O at 1.49 Å. That joins two of one kind of part, and not parts of different kinds. Between atoms other than H it is O–O at 2.52 Å.", "The relaxed crystal is itself among the listed phases, and the Materials Project or the COD lists a sample in its space group.", "No moments survive from a start with parallel spins.", "The band gap is direct, at the zone-boundary point k = (0, 1, 0). The conduction bands are as low at a point near k = (0, 0, 0.27), to within 0.01 eV. Here k is in the reciprocal axes of the conventional cell."]}, "run_times": {"relaxation_and_ground_state": ["The learned potential PET-MAD, first guess at the structure, which DFT may not use (76 atoms): 24 s on 4 vCPUs (AMD EPYC).", "r²SCAN+rVV10 single point (76 atoms, 16 k-points, spin-polarised): 40 s on 4 vCPUs (Intel Xeon 6975P-C).", "r²SCAN+rVV10 single point (76 atoms, 16 k-points, spin-polarised): 9 s on 16 vCPUs (AMD EPYC).", "r²SCAN+rVV10 relaxation, 4 runs (76 atoms): from 12 s (12 k-points, 3 steps) to 20 s (72 k-points, 2 steps) on 16 vCPUs, summing to 61 s.", "r²SCAN+rVV10 single point with band energies, 2 runs (76 atoms, 16 k-points): 16 s (bands at 18 k-points) and 22 s (bands at 33 k-points) on 16 vCPUs.", "Together these used 33 vCPU-minutes."]}}